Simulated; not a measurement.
{"formula": "Cd3V4(PO4)6", "space_group": "P-1", "property": "Bader charges", "method": {"name": "r²SCAN+U (U = 1 eV on V), with Bader's analysis of the density", "program": "our DFT code", "known_error": "In our tests on over 100 crystals, our DFT code's and VASP's mean charges of an element differed by 0.01 e in the median, and by about 0.3 e at most, in perchlorates, where our DFT code's match a calculation with all the electrons."}, "notes": ["A Bader charge is not an oxidation state: in a salt it's usually smaller, and in an alloy it also counts how the atoms share the space.", "Our own script averages the atoms' charges, and gives any maximum of the density on a bond between two like atoms of a non-metal or metalloid to those atoms.", "The remaining notes are on the crystal's structure and ground state.", "In our tests on oxides, the gap in r²SCAN with a U missed measured ones by 0.5 eV on average, and was about as often too wide as too narrow.", "r²SCAN+U can choose the wrong magnetic order, or give one to a crystal that really has none."], "structure": {"cell": {"a": 6.486, "b": 8.69, "c": 8.867, "alpha": 90.09, "beta": 108.06, "gamma": 106.98}, "sites": [["Cd", "1a", 0, 0, 0], ["Cd", "2i", 0.2571, 0.7544, 0.2472], ["V", "2i", 0.1339, 0.8797, 0.5672], ["V", "2i", 0.3695, 0.4362, 0.1166], ["P", "2i", 0.1303, 0.6463, 0.8579], ["P", "2i", 0.2474, 0.2175, 0.7765], ["P", "2i", 0.3578, 0.1458, 0.3579], ["O", "2i", 0.0302, 0.2366, 0.6518], ["O", "2i", 0.0984, 0.4855, 0.161], ["O", "2i", 0.1369, 0.7058, 0.697], ["O", "2i", 0.1696, 0.7844, 0.9787], ["O", "2i", 0.1797, 0.094, 0.4477], ["O", "2i", 0.226, 0.2406, 0.9435], ["O", "2i", 0.2712, 0.0507, 0.7527], ["O", "2i", 0.2888, 0.016, 0.2196], ["O", "2i", 0.3219, 0.5612, 0.9177], ["O", "2i", 0.357, 0.3064, 0.2896], ["O", "2i", 0.4081, 0.8407, 0.5213], ["O", "2i", 0.4601, 0.3482, 0.7618]], "relaxed_in": "r²SCAN+U (U = 1 eV on V)", "starting_structure": "a calculated one from the Materials Project"}, "values": {"mean_charges_e": {"Cd": 1.45, "V": 2.04, "P": 3.88, "O": -1.49}, "mean_basin_volumes_Å3": {"Cd": 14.4, "V": 8.2, "P": 2.7, "O": 14.2}}, "ground_state": {"method": "r²SCAN+U", "program": "our DFT code", "energy_above_hull_meV_per_atom": 0, "magnetic_order": "antiferromagnetic"}, "notes_on_the_results": {"notes": ["The basins leave out 4% of the cell, where the density is under 0.001 electrons per bohr³.", "The remaining notes are on the crystal's structure and ground state.", "The crystal's relaxation began in space group P1 with 37 atoms in the primitive cell, and ended within 0.03 Å of the higher symmetry of space group P-1."]}, "run_times": {"this_property": ["Our DFT code, r²SCAN+U single point with Bader charges (74 atoms, 48 k-points, spin-polarised): 15 min on 16 vCPUs (Intel Xeon)."]}}